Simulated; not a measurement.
{"property": "core-level binding energies and their shifts (XPS)", "surface": "β-Si₃N₄(0001) with 6.0 NH₂ and 6.0 NH per nm²", "species": "HCHO (formaldehyde), after a reaction on the surface. It has become CH4NO (with NH2 from the slab, bonded to the surface's Si). Within the slab 1 Si–N bond opened.", "structure_from": "r²SCAN+rVV10 in our DFT code relaxed it, after a search with a learned potential. That search was for the whole adsorbate and met this product on the way, so other products may lie lower, and the barrier to it wasn't calculated. In that functional it lies at -1.31 eV from the clean slab and the free adsorbate.", "series": ["Core levels of the products of the adsorption of aldehydes and ketones on β-Si₃N₄(0001) with 6.0 NH₂ and 6.0 NH per nm², changing the groups on the carbonyl", "Core levels of the products of the adsorption of HCHO on the metals, nitrides and oxides that meet in selective deposition, changing the surface"], "slab": "The slab was cut from the bulk crystal, with five atomic planes. Its lowest layers are held at the bulk's places, and their cut bonds are capped with H. Its top was annealed with the learned potential PET-MAD-S 1.6, and r²SCAN+rVV10 then chose among several forms. Here its cell has 45 Si, 69 N, 47 H, C and O in all, on 1.50 nm², which makes 0.67 of the added species per nm². The crystal's own narrow channels run straight through the slab, to its held back.", "definition": "A binding energy is the energy that takes one electron out of that atom's core shell, with the other electrons relaxed and the nuclei held, as in the main line of an X-ray photoelectron spectrum (XPS). It counts from the clean face's vacuum level, with the substrate's own lines held where they are on the clean face, as spectra are aligned in practice. A measured spectrum counts from the sample's Fermi level, and so lies several eV lower, so it's the distances between the lines here, the substrate's included, that compare with one. A shift is this line less the other, so that a positive one is a higher binding energy. Its initial-state part is the change in the depth of the shell's Kohn–Sham level without a hole, and its final-state part is the rest, which is negative where the hole is better screened. Satellites, multiplets and vibrations are left out.", "method": "Plane-wave PAW DFT in VASP 6.6.1, in r²SCAN, HSE06 and PBEsol, all on that one structure, with a cutoff of 450 eV, real-space projectors, Gaussian smearing of 0.05 eV, the Γ point, and the Coulomb kernel cut off across the vacuum. The PAW files are Si_GW, N_GW, H, C and O. Each energy is the difference of two self-consistent total energies, with and without the hole (ΔSCF). The hole is spherical and has no spin, and the rest of the core is frozen. The runs have no spin. The electron leaves the slab. Our own classical correction turns the thin slab, with a hole in every cell, into a thick solid with one hole. It treats the hole as a charge in a layered dielectric (after Komsa and Pasquarello, Phys. Rev. Lett. 110, 095505, 2013), whose permittivity is the slab's own answer to a field in r²SCAN. With a hole the bands' fillings are held, with few or no empty bands, so VASP's warnings of too few bands and of their order are expected. The energy is minimised until a step gains under 3 meV, or for at most 16 steps (twice, if those still gain over 30), in PBEsol from the ground state's orbitals, and then in each other functional from the last one's. That aims at the state which grows out of the ground state, though where the hole pulls an empty level down, electrons can drift into it. Charges are Bader's, from critic2, and count the hole's own. They're only a rough guide to a shift, since a hole makes its atom's basin swell, and the border between two atoms of one element moves easily. So a species' gain of Bader electrons overstates what the hole draws from the slab, most of all where its atom is bonded to the surface. A bond here is a distance within about 0.4 Å of the sum of two covalent radii.", "scale": "The calculation gives only differences, so each functional is made to match one measured line of each element, which no shift depends on: O 1s at 539.9 eV in H2O gas (as given by Ozaki et al., 2016); C 1s at 290.84 eV in CH4 gas (as given by Wang and Chong, 2025); Si 2p3/2 at 107.1 eV in SiH4 gas (our estimate from the 107.3 eV that Ozaki et al., 2016 give for Si 2p, which we take for the doublet's centre); N 1s at 405.52 eV in NH3 gas (as given by Jana and Herbert, 2023).", "known_errors": "Our lab check was on OH, water and small molecules on oxides, half of them on TiO₂. r²SCAN missed 14 measured shifts between two lines of one element in one sample by 0.30 eV on average, or 11% of their mean size (HSE06 by 0.31 eV and PBEsol by 0.29 eV), and by 1.1 at most, and had the right sign in 14 of the 14 of 0.2 eV or more. It missed 4 distances between lines of unlike elements by 0.34 eV on average, or 0.16% (HSE06 by 0.26 eV and PBEsol by 0.53 eV), and by 0.5 at most. That met our own marks. It had no case like this one, with such a species on this sort of substrate, so these values' errors may be larger. On the molecules by which we chose the PAW files, r²SCAN's shifts differed on average from those of all-electron PySCF, whose whole core relaxes, by 0.03 eV for O (2%; 8 molecules; 0.05 eV in the final-state part alone), 0.05 eV for C (1%; 10 molecules; 0.03 eV in the final-state part alone), 0.18 eV for Si (7%; 6 molecules; 0.11 eV in the final-state part alone) and 0.04 eV for N (1%; 8 molecules; 0.02 eV in the final-state part alone). In tests on a few insulators and semiconductors, a line moved by 0.03 eV on average and 0.16 at most with the holes twice as far apart, at the same coverage (21 holes, in PBEsol); by 0.03 eV on average and 0.10 at most with a thicker slab (9 holes, in PBEsol); by 0.01 eV on average and 0.08 at most with a finer k-mesh (15 holes, in PBEsol); by 0.03 eV on average and 0.13 at most with a cutoff of 600 eV and exact projectors (9 holes, in r²SCAN). Between our thin slabs of one compound, the distance of the substrate's own lines from each other varies by up to about 0.4 eV (0.7 in SrTiO₃). No shift of a surface species from a free molecule was checked against measurements, and such a one also has the error of the face's vacuum level. The lines are for this coverage, and include the field of the species in the other cells. In three PBEsol tests outside metals, a quarter of the coverage moved a line by 0.14 to 0.37 eV, or 14 to 27% of the species' change to the vacuum level. A line also depends on its structure: bonds 0.02 Å shorter moved one molecule's Hf 4f by 0.22 eV.", "substrate": {"about": "Its own lines are of a hole on one atom near the clean slab's middle, which is only 4 Å under its outermost atoms, moved by their initial-state shifts to the mean of that element's atoms there.", "binding_energy_eV": {"Si 2p3/2": {"r²SCAN": 104.67, "HSE06": 104.68, "PBEsol": 104.55}, "N 1s": {"r²SCAN": 400.42, "HSE06": 400.44, "PBEsol": 400.55}}, "standard_deviation_of_those_atoms'_levels_in_r²SCAN_eV": {"Si": 0.05, "N": 0.1}, "electronic_permittivity_in_the_slab's_middle_in_r²SCAN": 4.1, "change_of_the_vacuum_level_from_the_clean_face's_in_r²SCAN_eV": 0.26}, "lines": [{"line": "O 1s", "atom": "O1", "which_is": "O in CH2O, bonded to C, and to Si of the surface", "atoms_like_it_with_itself": 1, "bond_lengths_ang": {"C": [1.42], "surface Si": [1.65]}, "hydrogen_bonds": ["accepted from N, 2.22 Å from the H"], "height_over_the_clean_face's_outermost_heavy_atom_ang": -0.2, "binding_energy_eV": {"r²SCAN": 535.57, "HSE06": 535.54, "PBEsol": 535.64}, "shifts": [{"from": "free HCHO's O bonded to C", "eV": {"r²SCAN": -3.87, "HSE06": -3.89, "PBEsol": -3.97}, "initial-state_part_in_r²SCAN_eV": -1.66, "final-state_part_in_r²SCAN_eV": -2.21}], "in_r²SCAN": {"bader_charge_without_and_with_the_hole_e": [-1.4, -0.81], "species'_gain_of_bader_electrons_with_the_hole": 0.36, "correction_for_the_hole's_images_already_included_eV": 2.1}}, {"line": "C 1s", "atom": "C2", "which_is": "C in CH2O, bonded to 2 H and O, and to N of the surface", "atoms_like_it_with_itself": 1, "bond_lengths_ang": {"H": [1.1, 1.1], "O": [1.42], "surface N": [1.43]}, "height_over_the_clean_face's_outermost_heavy_atom_ang": 1.2, "binding_energy_eV": {"r²SCAN": 291.4, "HSE06": 291.44, "PBEsol": 291.3}, "shifts": [{"from": "free HCHO's C bonded to 2 H and O", "eV": {"r²SCAN": -3.24, "HSE06": -3.23, "PBEsol": -3.29}, "initial-state_part_in_r²SCAN_eV": -1.22, "final-state_part_in_r²SCAN_eV": -2.02}], "in_r²SCAN": {"bader_charge_without_and_with_the_hole_e": [0.95, -0.21], "species'_gain_of_bader_electrons_with_the_hole": 0.75, "correction_for_the_hole's_images_already_included_eV": 2.24}}, {"line": "Si 2p3/2", "atom": "Si3", "which_is": "surface Si bonded to 3 N, and to O of the species", "atoms_like_it_with_itself": 1, "bond_lengths_ang": {"N": [1.71, 1.72, 1.72], "species O": [1.65]}, "height_over_the_clean_face's_outermost_heavy_atom_ang": -1.4, "binding_energy_eV": {"r²SCAN": 105.01, "HSE06": 105.03, "PBEsol": 104.88}, "shifts": [{"from": "the substrate's own line", "eV": {"r²SCAN": 0.34, "HSE06": 0.35, "PBEsol": 0.33}, "initial-state_part_in_r²SCAN_eV": 0.1, "final-state_part_in_r²SCAN_eV": 0.24}], "in_r²SCAN": {"bader_charge_without_and_with_the_hole_e": [3.12, 3.16], "correction_for_the_hole's_images_already_included_eV": 1.95}}, {"line": "N 1s", "atom": "N4", "which_is": "surface N bonded to 2 H, and to C of the species", "atoms_like_it_with_itself": 1, "bond_lengths_ang": {"H": [1.01, 1.02], "species C": [1.43]}, "height_over_the_clean_face's_outermost_heavy_atom_ang": 1.8, "binding_energy_eV": {"r²SCAN": 403.3, "HSE06": 403.32, "PBEsol": 403.26}, "shifts": [{"from": "the substrate's own line", "eV": {"r²SCAN": 2.88, "HSE06": 2.88, "PBEsol": 2.71}, "initial-state_part_in_r²SCAN_eV": 1.36, "final-state_part_in_r²SCAN_eV": 1.52}], "in_r²SCAN": {"bader_charge_without_and_with_the_hole_e": [-1.2, -1.22], "correction_for_the_hole's_images_already_included_eV": 2.29}}], "agreement_of_the_functionals": {"shifts_whose_sign_they_agree_on": 4, "shifts_whose_sign_they_disagree_on": 0, "their_mean_span": "0.09 eV, or 3% of the shifts' mean size"}, "clean_face's_top_atoms'_binding_energies_in_r²SCAN_eV": ["N bonded to 2 H and Si, 0.0 Å deep: 402.16", "Si bonded to 4 N, 1.4 Å deep: 104.83", "N bonded to H and 2 Si, 1.5 Å deep: 400.95", "N bonded to 3 Si, 1.2 Å deep: 400.59", "Si bonded to 4 N, 2.9 Å deep: 104.71", "N bonded to 3 Si, 2.9 Å deep: 400.64"], "structure": {"about": "In Å, with z along the outward normal. The atoms with lines are numbered, and the rest of the species and the slab's nearest atoms follow.", "cell_ang": [[13.158, 0.0, 0.0], [-6.579, 11.395, 0.0], [0.0, 0.0, 21.0]], "atoms": ["O1 0.00 0.00 0.00", "C2 0.24 -0.47 1.32", "Si3 -0.46 -0.93 -1.28", "N4 1.35 0.17 1.95", "H 0.43 -1.55 1.30", "H -0.66 -0.29 1.93", "H 1.17 1.17 2.02", "H 2.17 0.07 1.36", "N 0.24 -2.49 -1.31", "N 0.06 -0.15 -2.73", "N -2.15 -1.17 -1.11", "H 1.72 -2.95 0.28", "H -1.44 1.57 -0.62", "H -0.22 -3.13 -0.66", "H 1.68 1.67 -0.56", "N 2.11 1.23 -1.36", "Si -0.42 -0.96 -4.18", "Si -3.19 0.19 -1.25", "Si -2.80 -2.76 -1.26", "N -2.16 1.56 -1.34", "Si 1.09 1.24 -2.72", "Si 0.75 -3.36 -2.70", "H -2.27 -3.04 1.00", "N 2.40 -3.68 0.16", "H -3.69 -0.11 1.01", "H 4.45 0.75 1.01", "N -2.14 -1.17 -4.15", "H 4.13 -0.75 0.30", "N 0.29 -2.55 -4.17", "H 2.89 -3.88 1.02"]}, "run_times": ["the ground state of a slab in VASP, in PBEsol and then r²SCAN and then HSE06, with its answer to a field (163 atoms): 1,829 s on 16 vCPUs (AMD EPYC).", "a core hole of a slab in VASP, in PBEsol and then r²SCAN and then HSE06, 4 runs (163 atoms): 753 to 1,085 s each on 16 vCPUs (AMD EPYC, Intel Xeon)."]}